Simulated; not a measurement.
{"formula": "MgZn2Sb2", "space_group": "P-3m1", "property": "Bader charges", "method": {"name": "r²SCAN, with Bader's analysis of the density", "program": "our DFT code", "known_error": "In our tests on over 100 crystals, our DFT code's and VASP's mean charges of an element differed by 0.01 e in the median, and by about 0.3 e at most, in perchlorates, where our DFT code's match a calculation with all the electrons."}, "notes": ["A Bader charge is not an oxidation state: in a salt it's usually smaller, and in an alloy it also counts how the atoms share the space.", "Our own script averages the atoms' charges, and gives any maximum of the density on a bond between two like atoms of a non-metal or metalloid to those atoms.", "Electrons between the atoms, as in an electride, count as an atom's unless the density has a maximum there.", "The values leave out spin–orbit coupling."], "structure": {"cell": {"a": 4.333, "c": 7.209}, "sites": [["Mg", "1a", 0, 0, 0], ["Zn", "2d", "1/3", "2/3", 0.3802], ["Sb", "2d", "1/3", "2/3", 0.762]], "relaxed_in": "r²SCAN", "starting_structure": "a calculated one from the Materials Project"}, "values": {"mean_charges_e": {"Mg": 1.58, "Zn": 0.38, "Sb": -1.18}, "mean_basin_volumes_Å3": {"Mg": 7.5, "Zn": 16.9, "Sb": 38.0}}, "ground_state": {"method": "r²SCAN", "program": "our DFT code", "energy_above_hull_meV_per_atom": 20, "magnetic_order": "none"}, "run_times": {"this_property": ["Our DFT code, r²SCAN single point with Bader charges (5 atoms, 972 k-points): 17 s on 4 vCPUs (AMD EPYC)."]}}